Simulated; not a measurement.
{"material": "Mg(0001) on V₂C(110) (ζ-Fe₂N structure)", "family": "metal films on conducting carbides and nitrides", "design": {"metal": "Mg(0001)", "substrate": "V2C(110)"}, "interface": "Mg(0001) on V₂C(110) (ζ-Fe₂N structure)", "metal_structure": "hcp", "model": "A clean film on a clean face, at 0 K. It is strained to a common cell with at least six of its atoms to a layer, and never to a smaller one or a multiple of that, even where the two lattices match, so it usually meets the face at many different sites. The work of adhesion is the work to part them, or twice the metal's surface energy if that is less. The contact angle follows from it by the Young–Dupré equation.", "method": "r²SCAN+rVV10 with PAW at 450 eV, in the DFT code. The learned potential PET-MAD searched for the face's reconstruction and the film's placing, and DFT relaxed the lowest that it found, with the ceramic's lower half held and the film's outer layers rigid. There is no dipole correction. Each material's crystal and surface energy, and an insulator's band edges, were calculated once beforehand, and aren't among this design's timed runs.", "check_against_measurements": {"summary": "The work of adhesion was compared with published wetting, mostly read at second hand (Samsonov 1980, Xiao 1996, Nicholas 1998, Frage 2002, and others). Nearly all is of liquid drops, whose works were divided by 0.78, the median ratio of the liquids' measured tensions to the calculated surface energies. Only six pairs on these crystals were scored, too few for a verdict. Changes between Ag, Cu, Co and Ni on TiN were 0.89 J/m² off, against 1.68 for predicting none. The one change of substrate was 2.7 J/m² off, against a single doubtful angle for Co on ZrN, so the least change is supported only for a change of metal. On TiN and TiC, Ag, Cu, Co and Sn came out 0.5 to 1.2 J/m² too high. Pairs that reacted in the laboratory or were disputed were left out, though some are allowed here, such as Co on TiC. The angle was not scored, and the height is unchecked. Those six are all on the rock salt structure. Two that were found later, Cu on Mo₂C and Ag on Ti₂SnC, were missed by 0.1 and 0.2 J/m². The second was calculated to wet fully, so its value is just twice silver's surface energy. The other structures are unchecked, as are films of Sb, Bi and compounds.", "properties": {"work of adhesion": {"bar": "missed, with an error in a change of 1.30 J/m² where at most 0.45 was allowed, on 4 independent changes where 8 were needed", "least_change_taken_as_resolved": "1.5 J/m²"}}}, "caution": "Some of these results are doubtful; see the notes after them.", "work_of_adhesion_J_per_m2": 1.33, "work_to_part_J_per_m2": 2.48, "work_to_part_before_sides_relax_J_per_m2": 3.26, "work_to_part_by_PET_MAD_J_per_m2": 2.17, "given_back_as_sides_relax_J_per_m2": {"film": 0.62, "ceramic": 0.16}, "contact_angle_degrees": 0, "metal_surface_energy_J_per_m2": 0.66, "ceramic_surface_energy_mean_of_both_faces_J_per_m2": 3.64, "first_layer_above_highest_ceramic_atom_angstrom": 1.65, "first_layer_to_nearest_ceramic_atom": {"Mg–V": {"least_angstrom": 2.73, "mean_angstrom": 2.85, "film_atoms": 15, "film_atoms_near_the_least": 15, "near_means_within_angstrom": 0.35}, "Mg–C": {"least_angstrom": 2.17, "mean_angstrom": 2.89, "film_atoms": 15, "film_atoms_near_the_least": 7, "near_means_within_angstrom": 0.35}}, "in_the_top_angstrom_of_a_cell_of_the_bare_face": "4 V and 2 C", "area_angstrom2": 145.5, "film_principal_strains": [0.0569, 0.0457], "angle_as_laid_between_film_shortest_in_plane_bond_and_face_shortest_repeat_degrees": 0.0, "k_mesh": [3, 2, 1], "crystals": ["V₂C is indexed in Pbcn, with a = 4.503 Å, b = 5.727 Å, c = 4.994 Å, as DFT relaxed it. It started from the Crystallography Open Database's entry 1533881, which PET-MAD relaxed first."], "structure_relaxed_by_PET_MAD": {"cell_angstrom": [[0.0, -9.988, 0.0], [14.571, -4.994, 0.0], [0.0, 0.0, 29.954]], "elements": ["V", "V", "V", "V", "V", "V", "V", "V", "V", "V", "V", "V", "V", "V", "V", "V", "C", "C", "C", "C", "C", "C", "C", "C", "C", "C", "C", "C", "C", "C", "C", "C", "V", "V", "V", "V", "V", "V", "V", "V", "V", "V", "V", "V", "V", "V", "V", "V", "V", "V", "V", "V", "V", "V", "V", "V", "V", "V", "V", "V", "V", "V", "V", "V", "C", "C", "C", "C", "C", "C", "C", "C", "C", "C", "C", "C", "C", "C", "C", "C", "V", "V", "V", "V", "V", "V", "V", "V", "V", "V", "V", "V", "V", "V", "V", "V", "V", "V", "V", "V", "V", "V", "V", "V", "V", "V", "V", "V", "V", "V", "V", "V", "C", "C", "C", "C", "C", "C", "C", "C", "C", "C", "C", "C", "C", "C", "C", "C", "V", "V", "V", "V", "V", "V", "V", "V", "V", "V", "V", "V", "V", "V", "V", "V", "Mg", "Mg", "Mg", "Mg", "Mg", "Mg", "Mg", "Mg", "Mg", "Mg", "Mg", "Mg", "Mg", "Mg", "Mg", "Mg", "Mg", "Mg", "Mg", "Mg", "Mg", "Mg", "Mg", "Mg", "Mg", "Mg", "Mg", "Mg", "Mg", "Mg", "Mg", "Mg", "Mg", "Mg", "Mg", "Mg", "Mg", "Mg", "Mg", "Mg", "Mg", "Mg", "Mg", "Mg", "Mg", "Mg", "Mg", "Mg", "Mg", "Mg", "Mg", "Mg", "Mg", "Mg", "Mg", "Mg", "Mg", "Mg", "Mg", "Mg"], "positions_angstrom": [[3.939, -7.85, 5.5], [3.939, -2.856, 5.5], [11.225, -7.85, 5.5], [11.225, -12.844, 5.5], [0.298, -9.629, 5.5], [0.298, -4.635, 5.5], [7.584, -9.629, 5.5], [7.584, -4.635, 5.5], [2.822, -5.456, 6.363], [2.822, -10.451, 6.363], [10.108, -5.456, 6.363], [10.108, -10.451, 6.363], [6.465, -7.03, 6.362], [6.465, -12.024, 6.362], [13.751, -7.03, 6.362], [13.751, -12.024, 6.362], [1.017, -6.311, 5.989], [1.017, -1.317, 5.989], [8.303, -6.311, 5.989], [8.303, -11.305, 5.989], [4.66, -6.175, 5.989], [4.66, -11.169, 5.989], [11.945, -6.175, 5.989], [11.945, -11.169, 5.989], [7.144, -8.739, 7.144], [7.144, -3.745, 7.144], [14.43, -8.739, 7.144], [14.43, -13.733, 7.144], [3.502, -8.74, 7.144], [3.502, -3.746, 7.144], [10.787, -8.74, 7.144], [10.787, -3.746, 7.144], [5.317, -9.602, 7.074], [5.317, -4.608, 7.074], [12.603, -9.602, 7.074], [12.603, -4.608, 7.074], [1.674, -7.878, 7.074], [1.674, -2.884, 7.074], [8.96, -7.878, 7.074], [8.96, -12.872, 7.074], [4.27, -7.07, 7.968], [4.27, -2.076, 7.968], [11.556, -7.07, 7.968], [11.556, -12.064, 7.968], [0.628, -5.416, 7.967], [0.628, -0.422, 7.967], [7.913, -5.416, 7.967], [7.913, -10.41, 7.967], [6.773, -7.873, 8.883], [6.773, -2.879, 8.883], [14.059, -7.873, 8.883], [14.059, -12.867, 8.883], [3.13, -9.606, 8.883], [3.13, -4.612, 8.883], [10.416, -9.606, 8.883], [10.416, -4.612, 8.883], [5.715, -5.373, 9.702], [5.715, -10.367, 9.702], [13.001, -5.373, 9.702], [13.001, -10.367, 9.702], [2.072, -7.112, 9.702], [2.072, -2.118, 9.702], [9.358, -7.112, 9.702], [9.358, -12.106, 9.702], [0.237, -6.242, 9.756], [0.237, -1.248, 9.756], [7.523, -6.242, 9.756], [7.523, -11.237, 9.756], [3.88, -6.242, 9.756], [3.88, -11.237, 9.756], [11.166, -6.242, 9.756], [11.166, -11.237, 9.756], [6.372, -8.74, 10.656], [6.374, -3.751, 10.658], [13.659, -8.748, 10.654], [13.661, -13.737, 10.654], [2.73, -8.735, 10.665], [2.732, -3.74, 10.661], [10.02, -8.736, 10.647], [10.017, -3.744, 10.655], [0.904, -9.611, 10.69], [0.903, -4.617, 10.694], [8.186, -9.608, 10.684], [8.188, -4.619, 10.688], [4.543, -7.868, 10.687], [4.546, -2.87, 10.693], [11.836, -7.865, 10.687], [11.831, -12.866, 10.684], [3.48, -5.374, 11.537], [3.488, -10.362, 11.556], [10.777, -5.372, 11.543], [10.776, -10.366, 11.523], [7.131, -7.107, 11.544], [7.123, -12.108, 11.538], [14.411, -7.114, 11.531], [14.416, -12.106, 11.538], [2.281, -7.867, 12.432], [2.311, -2.847, 12.425], [9.566, -7.845, 12.389], [9.566, -12.874, 12.418], [5.909, -9.611, 12.411], [5.942, -4.62, 12.429], [13.212, -9.603, 12.428], [13.204, -4.625, 12.409], [1.228, -5.361, 13.351], [1.225, -10.344, 13.368], [8.522, -5.362, 13.369], [8.505, -10.362, 13.285], [4.868, -7.111, 13.34], [4.86, -2.11, 13.368], [12.158, -7.119, 13.353], [12.159, -12.126, 13.347], [3.039, -6.247, 13.311], [3.045, -1.221, 13.353], [10.336, -6.236, 13.307], [10.326, -11.247, 13.27], [6.688, -6.242, 13.329], [6.678, -11.244, 13.3], [13.977, -6.258, 13.276], [13.975, -11.252, 13.292], [1.871, -8.713, 14.304], [1.901, -3.713, 14.234], [9.169, -8.736, 14.174], [9.174, -3.738, 14.278], [5.521, -8.731, 14.254], [5.518, -3.75, 14.268], [12.776, -8.727, 14.349], [12.82, -13.763, 14.258], [3.688, -9.551, 14.293], [3.714, -4.575, 14.151], [10.987, -9.584, 14.133], [11.0, -4.604, 14.263], [0.048, -7.891, 14.275], [0.058, -2.943, 14.155], [7.347, -7.896, 14.241], [7.337, -2.897, 14.26], [6.33, -5.331, 15.029], [6.264, -10.345, 14.969], [13.585, -5.405, 14.96], [13.61, -10.347, 14.963], [2.532, -7.062, 15.021], [2.466, -2.044, 15.049], [9.904, -7.148, 14.973], [9.876, -12.084, 14.973], [11.714, -19.181, 16.765], [12.413, -12.966, 16.265], [14.878, -11.696, 17.041], [11.581, -15.98, 16.973], [15.994, -14.517, 16.421], [19.615, -12.648, 16.174], [14.359, -17.495, 16.907], [18.874, -15.373, 17.022], [21.985, -16.996, 17.047], [16.453, -19.48, 16.286], [19.442, -18.103, 16.262], [24.809, -16.743, 17.763], [22.341, -22.104, 17.018], [23.56, -19.47, 16.388], [23.398, -24.616, 16.119], [12.506, -11.043, 19.322], [11.776, -14.148, 19.364], [14.862, -12.959, 19.561], [12.048, -17.82, 19.424], [14.655, -15.993, 19.416], [17.538, -14.525, 19.493], [15.064, -19.434, 19.283], [17.309, -17.5, 18.49], [20.309, -16.538, 19.435], [17.644, -21.528, 18.381], [20.706, -19.94, 18.415], [23.127, -18.235, 19.529], [20.416, -13.14, 19.251], [23.855, -21.186, 19.359], [23.449, -14.417, 19.256], [12.821, -19.485, 21.892], [12.821, -12.827, 21.892], [15.735, -11.162, 21.892], [12.821, -16.156, 21.892], [15.735, -14.491, 21.892], [18.649, -12.827, 21.892], [15.735, -17.821, 21.892], [18.649, -16.156, 21.892], [21.564, -14.491, 21.892], [18.649, -19.485, 21.892], [21.564, -17.821, 21.892], [24.478, -16.156, 21.892], [21.564, -21.15, 21.892], [24.478, -19.485, 21.892], [24.478, -22.815, 21.892], [11.849, -11.162, 24.454], [11.849, -14.491, 24.454], [14.764, -12.826, 24.454], [11.849, -17.82, 24.454], [14.764, -16.156, 24.454], [17.678, -14.491, 24.454], [14.764, -19.485, 24.454], [17.678, -17.82, 24.454], [20.592, -16.156, 24.454], [17.678, -21.15, 24.454], [20.592, -19.485, 24.454], [23.506, -17.82, 24.454], [20.592, -12.826, 24.454], [23.506, -21.15, 24.454], [23.506, -14.491, 24.454]]}, "structure_relaxed_by_DFT": {"cell_angstrom": [[0.0, -9.988, 0.0], [14.571, -4.994, 0.0], [0.0, 0.0, 29.954]], "elements": ["V", "V", "V", "V", "V", "V", "V", "V", "V", "V", "V", "V", "V", "V", "V", "V", "C", "C", "C", "C", "C", "C", "C", "C", "C", "C", "C", "C", "C", "C", "C", "C", "V", "V", "V", "V", "V", "V", "V", "V", "V", "V", "V", "V", "V", "V", "V", "V", "V", "V", "V", "V", "V", "V", "V", "V", "V", "V", "V", "V", "V", "V", "V", "V", "C", "C", "C", "C", "C", "C", "C", "C", "C", "C", "C", "C", "C", "C", "C", "C", "V", "V", "V", "V", "V", "V", "V", "V", "V", "V", "V", "V", "V", "V", "V", "V", "V", "V", "V", "V", "V", "V", "V", "V", "V", "V", "V", "V", "V", "V", "V", "V", "C", "C", "C", "C", "C", "C", "C", "C", "C", "C", "C", "C", "C", "C", "C", "C", "V", "V", "V", "V", "V", "V", "V", "V", "V", "V", "V", "V", "V", "V", "V", "V", "Mg", "Mg", "Mg", "Mg", "Mg", "Mg", "Mg", "Mg", "Mg", "Mg", "Mg", "Mg", "Mg", "Mg", "Mg", "Mg", "Mg", "Mg", "Mg", "Mg", "Mg", "Mg", "Mg", "Mg", "Mg", "Mg", "Mg", "Mg", "Mg", "Mg", "Mg", "Mg", "Mg", "Mg", "Mg", "Mg", "Mg", "Mg", "Mg", "Mg", "Mg", "Mg", "Mg", "Mg", "Mg", "Mg", "Mg", "Mg", "Mg", "Mg", "Mg", "Mg", "Mg", "Mg", "Mg", "Mg", "Mg", "Mg", "Mg", "Mg"], "positions_angstrom": [[3.939, -7.85, 5.5], [3.939, -2.856, 5.5], [11.225, -7.85, 5.5], [11.225, -12.844, 5.5], [0.298, -9.629, 5.5], [0.298, -4.635, 5.5], [7.584, -9.629, 5.5], [7.584, -4.635, 5.5], [2.822, -5.456, 6.363], [2.822, -10.451, 6.363], [10.108, -5.456, 6.363], [10.108, -10.451, 6.363], [6.465, -7.03, 6.362], [6.465, -12.024, 6.362], [13.751, -7.03, 6.362], [13.751, -12.024, 6.362], [1.017, -6.311, 5.989], [1.017, -1.317, 5.989], [8.303, -6.311, 5.989], [8.303, -11.305, 5.989], [4.66, -6.175, 5.989], [4.66, -11.169, 5.989], [11.945, -6.175, 5.989], [11.945, -11.169, 5.989], [7.144, -8.739, 7.144], [7.144, -3.745, 7.144], [14.43, -8.739, 7.144], [14.43, -13.733, 7.144], [3.502, -8.74, 7.144], [3.502, -3.746, 7.144], [10.787, -8.74, 7.144], [10.787, -3.746, 7.144], [5.317, -9.602, 7.074], [5.317, -4.608, 7.074], [12.603, -9.602, 7.074], [12.603, -4.608, 7.074], [1.674, -7.878, 7.074], [1.674, -2.884, 7.074], [8.96, -7.878, 7.074], [8.96, -12.872, 7.074], [4.27, -7.07, 7.968], [4.27, -2.076, 7.968], [11.556, -7.07, 7.968], [11.556, -12.064, 7.968], [0.628, -5.416, 7.967], [0.628, -0.422, 7.967], [7.913, -5.416, 7.967], [7.913, -10.41, 7.967], [6.773, -7.873, 8.883], [6.773, -2.879, 8.883], [14.059, -7.873, 8.883], [14.059, -12.867, 8.883], [3.13, -9.606, 8.883], [3.13, -4.612, 8.883], [10.416, -9.606, 8.883], [10.416, -4.612, 8.883], [5.715, -5.373, 9.702], [5.715, -10.367, 9.702], [13.001, -5.373, 9.702], [13.001, -10.367, 9.702], [2.072, -7.112, 9.702], [2.072, -2.118, 9.702], [9.358, -7.112, 9.702], [9.358, -12.106, 9.702], [0.237, -6.242, 9.756], [0.237, -1.248, 9.756], [7.523, -6.242, 9.756], [7.523, -11.237, 9.756], [3.88, -6.242, 9.756], [3.88, -11.237, 9.756], [11.166, -6.242, 9.756], [11.166, -11.237, 9.756], [6.381, -8.749, 10.653], [6.382, -3.759, 10.652], [13.662, -8.758, 10.656], [13.672, -13.744, 10.652], [2.74, -8.729, 10.657], [2.738, -3.735, 10.654], [10.026, -8.729, 10.643], [10.027, -3.739, 10.648], [0.915, -9.616, 10.701], [0.91, -4.619, 10.705], [8.198, -9.611, 10.69], [8.2, -4.622, 10.7], [4.555, -7.866, 10.7], [4.555, -2.869, 10.706], [11.844, -7.863, 10.703], [11.845, -12.864, 10.693], [3.493, -5.366, 11.53], [3.497, -10.356, 11.546], [10.79, -5.362, 11.538], [10.783, -10.358, 11.514], [7.14, -7.12, 11.537], [7.134, -12.119, 11.527], [14.42, -7.127, 11.524], [14.427, -12.112, 11.535], [2.278, -7.86, 12.418], [2.29, -2.839, 12.405], [9.556, -7.822, 12.377], [9.564, -12.86, 12.402], [5.908, -9.631, 12.403], [5.93, -4.639, 12.413], [13.208, -9.602, 12.433], [13.207, -4.641, 12.399], [1.24, -5.342, 13.304], [1.236, -10.319, 13.33], [8.524, -5.33, 13.316], [8.511, -10.333, 13.248], [4.877, -7.155, 13.314], [4.877, -2.148, 13.31], [12.17, -7.143, 13.325], [12.169, -12.157, 13.313], [3.046, -6.245, 13.283], [3.047, -1.223, 13.316], [10.337, -6.23, 13.29], [10.326, -11.238, 13.243], [6.688, -6.259, 13.299], [6.685, -11.259, 13.277], [13.985, -6.272, 13.264], [13.976, -11.255, 13.278], [1.894, -8.699, 14.296], [1.907, -3.707, 14.239], [9.193, -8.712, 14.17], [9.196, -3.719, 14.264], [5.541, -8.771, 14.263], [5.538, -3.782, 14.267], [12.785, -8.74, 14.396], [12.847, -13.787, 14.255], [3.687, -9.568, 14.252], [3.704, -4.577, 14.113], [10.988, -9.584, 14.096], [11.004, -4.614, 14.237], [0.053, -7.888, 14.245], [0.043, -2.962, 14.126], [7.338, -7.901, 14.217], [7.333, -2.914, 14.203], [6.349, -5.373, 15.0], [6.265, -10.396, 14.963], [13.579, -5.43, 14.95], [13.612, -10.382, 14.963], [2.553, -7.048, 14.992], [2.536, -2.048, 15.009], [9.894, -7.112, 14.968], [9.895, -12.07, 14.944], [11.734, -19.017, 16.666], [12.44, -12.953, 16.244], [14.995, -11.768, 16.994], [11.615, -15.961, 16.969], [15.988, -14.575, 16.346], [19.587, -12.666, 16.17], [14.435, -17.481, 16.874], [18.814, -15.423, 16.963], [22.038, -17.066, 16.979], [16.5, -19.482, 16.294], [19.46, -18.153, 16.267], [24.847, -16.673, 17.683], [22.317, -22.095, 16.987], [23.578, -19.487, 16.353], [23.382, -24.603, 16.099], [12.503, -11.017, 19.249], [11.785, -14.142, 19.353], [14.822, -12.928, 19.558], [12.027, -17.824, 19.411], [14.624, -15.944, 19.344], [17.52, -14.439, 19.404], [15.01, -19.441, 19.239], [17.415, -17.586, 18.683], [20.442, -16.35, 19.38], [17.712, -21.321, 18.564], [20.751, -19.876, 18.539], [23.226, -18.162, 19.513], [20.452, -13.107, 19.242], [23.863, -21.189, 19.31], [23.457, -14.431, 19.259], [12.822, -19.49, 21.848], [12.822, -12.831, 21.848], [15.736, -11.166, 21.848], [12.822, -16.16, 21.848], [15.736, -14.496, 21.848], [18.651, -12.831, 21.848], [15.736, -17.825, 21.848], [18.651, -16.16, 21.848], [21.565, -14.496, 21.848], [18.651, -19.49, 21.848], [21.565, -17.825, 21.848], [24.479, -16.16, 21.848], [21.565, -21.154, 21.848], [24.479, -19.49, 21.848], [24.479, -22.819, 21.848], [11.851, -11.166, 24.411], [11.851, -14.496, 24.411], [14.765, -12.831, 24.411], [11.851, -17.825, 24.411], [14.765, -16.16, 24.411], [17.679, -14.496, 24.411], [14.765, -19.49, 24.411], [17.679, -17.825, 24.411], [20.594, -16.16, 24.411], [17.679, -21.154, 24.411], [20.594, -19.49, 24.411], [23.508, -17.825, 24.411], [20.594, -12.831, 24.411], [23.508, -21.154, 24.411], [23.508, -14.496, 24.411]]}, "work_of_adhesion_is_capped": "The calculated work to part is larger than the metal's own work of cohesion, so the work of adhesion is the latter. The work to part is the interface's, and a margin of under about 0.1 J/m² doesn't settle which would break first.", "notes_on_the_results": {"known_limit": "The work to part is the strained film's, while the metal's surface energy is the unstrained one. The contact angle, the cap on the work of adhesion and any interface energy therefore mix the two, and may be biased where the strain changes the film's area by over 5%, as it does in this cell. The size of that bias wasn't calculated. ", "warnings": ["The first layer's atoms have moved sideways against one another by 1.3 Å in rms, so that layer has turned or rearranged under the rest of the film, and the results are for that structure. In PET-MAD this placing takes 2.17 J/m² to part, against a median of 2.19 for all 16."]}, "run_times": ["search of a film's placings with PET-MAD (204 atoms): 263 s on 16 vCPUs (AMD EPYC).", "r²SCAN+rVV10 relaxation of a slab, 6 runs (60 to 204 atoms): 31 to 1,013 s each on 16 vCPUs (AMD EPYC, Intel Xeon)."]}